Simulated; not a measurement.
{"material": "AlN with In on 16.7% of the cation sites, as a (0001) film at +1% biaxial strain", "wanted": "its permittivity, stiffness and piezoelectric constants", "series": ["AlN with 8 X on cation sites, in a cell of 48 formula units, as a film at +1% strain: the element X changes", "AlN with n In on cation sites, in a cell of 48 formula units, as a film at +1% strain: the number n changes", "AlN with 8 In on cation sites, in a cell of 48 formula units, as a film: the strain changes"], "method": "Plane-wave PAW DFT in our DFT code, at 0 K, in a neutral periodic cell of 48 formula units, Al40In8N48, with a smooth cutoff centred at 570 eV (510 in HSE06). Structures were searched with the learned potential PET-MAD, and relaxed on the forces of r²SCAN+rVV10. The cations are in one fixed quasi-random arrangement. The film is a bulk cell with no surfaces, whose plane is held at this strain from the same composition's stress-free wurtzite phase (positive is tensile). Its height is free. Values in r²SCAN, PBEsol and LDA are each relaxed again in that functional, on its own lattice. Gaps are between the last filled and the first empty level on four k-points that include Γ, after a search for lower electronic states, and HSE06's are on the r²SCAN+rVV10 structures. Optical permittivities and Born charges are by perturbation theory, on k-points that our DFT code refines. The ions' harmonic response, the stiffness and the Berry phases are by finite differences on the k-point (¼, ¼, ¼).", "definitions": "Permittivities are relative and at fixed strain, stiffnesses are at fixed field, and piezoelectric constants are the proper ones. All are those of one domain, with no part from moving walls, hopping defects or a change of phase. Axis 3 is c, from a cation to the anion that it bonds along c, and the tensors are averaged about it. d33f = e33/C33 and e31f = e31 − e33·C13/C33 are a clamped film's, kt² = e33²/(e33² + ε₀·ε33·C33), and the sound speed is the longitudinal one at open circuit. Stiffnesses are the slopes of the stress in the strained state, and C13 is that of σ3. The effective polar frequency is that at which one vibration with all the Born charges' strength would give the ions' part of the permittivity. The shifts are means along axis 3, for a field or a strain along it, and linearity is tested only there. Coordinations are Hoppe's effective ones.", "known_errors": ["Mean errors of r²SCAN+rVV10 against measurements at room temperature, with marks that were set beforehand: undoped wurtzites' stiffness, 5% on 15 values (mark 10%); undoped wurtzites' piezoelectric constants, 17% on 6 values (mark 20%); undoped wurtzites' static permittivity, 8% on 5 values (mark 15%); AlScN's stiffness, 5% on 14 values (mark 10%) and 8% on 6 changes with doping (mark 50%); AlScN's piezoelectric constants e, 10% on 11 values (mark 20%) and 22% on 2 changes with doping (mark 50%); AlScN's piezoelectric constants d, 13% on 7 values (mark 30%); d33 in wurtzite alloys other than AlScN, 57% on 4 values (mark 30%), which misses; their gain in d33, 37% on 6 changes with doping (mark 50%); AlN alloys' coupling, 36% on 7 values (mark 30%) and 65% on 2 changes with doping (mark 50%), which misses; AlN alloys' sound speed, 6% on 5 values (mark 7%) and 20% on 3 changes with doping (mark 50%); AlN alloys' static permittivity, 19% on 8 values (mark 20%); wurtzites' optical permittivity, 12% on 11 values (mark 10%) and 37% on 5 changes with doping (mark 50%), which misses.", "For AlN and its alloys alone, the sizes were off by these amounts: static permittivity −35 to +15% (9 values); constants e −13 to +24% (14 values); constants d −22 to +28% (9 values); coupling −4 to +94% (7 values); stiffness −16 to +14% (19 values); optical permittivity −6 to −3% (3 values).", "Most alloys' measured values are films' or resonators', and laboratories differ by up to about half, so that error may not all be the method's. Strained films, GaN's piezoelectric constants and hosts other than AlN, GaN and ZnO weren't checked against measurements.", "Against denser k-meshes, in three alloys, the semilocal permittivities, stiffnesses and e33 moved by 0.2% at most, and the shears' e by under 2%.", "In 8 polar cells VASP, along our DFT code's patterns of shifts, differed on average by 12.6% in the ions' part of ε33, 1.2% in e33 and 0.3% in C33.", "In 12 nitride alloys, the standard deviation between two or three quasi-random arrangements was 0 to 8% in e33, 1 to 12% in d33f and 0 to 5% in ε33."], "phases": {"wurtzite": {"static_permittivity_33": {"r²SCAN+rVV10": 9.98, "r²SCAN": 10.02, "PBEsol": 10.67, "LDA": 10.34}, "static_permittivity_11": {"r²SCAN+rVV10": 8.6, "r²SCAN": 8.64, "PBEsol": 9.15, "LDA": 8.9}, "optical_permittivity_33": {"r²SCAN+rVV10": 4.8, "r²SCAN": 4.78, "PBEsol": 5.25, "LDA": 5.11}, "optical_permittivity_11": {"r²SCAN+rVV10": 4.62, "r²SCAN": 4.61, "PBEsol": 5.03, "LDA": 4.91}, "e33_C_per_m2": {"r²SCAN+rVV10": 1.55, "r²SCAN": 1.5, "PBEsol": 1.58, "LDA": 1.64}, "e31_C_per_m2": {"r²SCAN+rVV10": -0.54, "r²SCAN": -0.51, "PBEsol": -0.56, "LDA": -0.59}, "e15_C_per_m2": {"r²SCAN+rVV10": -0.29, "r²SCAN": -0.27, "PBEsol": -0.31, "LDA": -0.33}, "d33f_pm_per_V": {"r²SCAN+rVV10": 4.61, "r²SCAN": 4.47, "PBEsol": 5.05, "LDA": 4.97}, "e31f_C_per_m2": {"r²SCAN+rVV10": -1.02, "r²SCAN": -0.97, "PBEsol": -1.07, "LDA": -1.12}, "thickness_coupling_kt2_percent": {"r²SCAN+rVV10": 7.5, "r²SCAN": 7.0, "PBEsol": 7.8, "LDA": 8.2}, "C33_GPa": {"r²SCAN+rVV10": 336, "r²SCAN": 335, "PBEsol": 313, "LDA": 329}, "C11_GPa": {"r²SCAN+rVV10": 349, "r²SCAN": 347, "PBEsol": 325, "LDA": 342}, "C12_GPa": {"r²SCAN+rVV10": 122, "r²SCAN": 119, "PBEsol": 117, "LDA": 124}, "C13_GPa": {"r²SCAN+rVV10": 104, "r²SCAN": 102, "PBEsol": 102, "LDA": 108}, "C44_GPa": {"r²SCAN+rVV10": 107, "r²SCAN": 108, "PBEsol": 98, "LDA": 102}, "sound_speed_along_c_km_per_s": {"r²SCAN+rVV10": 9.41, "r²SCAN": 9.39, "PBEsol": 9.13, "LDA": 9.26}, "gap_eV": {"r²SCAN+rVV10": 3.28, "r²SCAN": 3.29, "PBEsol": 2.71, "LDA": 2.92, "HSE06": 4.06}, "lattice_constants_A": {"r²SCAN+rVV10": [3.204, 5.07], "r²SCAN": [3.209, 5.079], "PBEsol": [3.211, 5.081], "LDA": [3.185, 5.041]}, "what_explains_them_in_r²SCAN+rVV10": {"c_over_a": 1.583, "mean_u": 0.3835, "least_and_most_buckling_of_a_column_A": [0.37, 0.67], "volume_per_cation_site_A3": 22.53, "density_g_per_cm3": 4.099, "by_element": {"Al": {"coordination": 4.0, "bond_A": 1.909, "bader_charge_e": 2.49, "born_charge_11_33_e": [2.56, 2.7], "shift_against_N_pm_per_MV_per_cm": 0.22, "shift_against_N_pm_per_percent_of_strain": 0.89}, "In": {"coordination": 4.0, "bond_A": 2.125, "bader_charge_e": 1.55, "born_charge_11_33_e": [2.65, 2.91], "shift_against_N_pm_per_MV_per_cm": 0.31, "shift_against_N_pm_per_percent_of_strain": 1.72}, "N": {"coordination": 3.8, "bond_A": 1.927, "bader_charge_e": -2.34, "born_charge_11_33_e": [-2.58, -2.73]}}, "mean_stress_in_the_plane_GPa": 4.2, "effective_polar_frequency_11_33_per_cm": [615, 570], "ions'_part_of_the_permittivity_33": {"linear": 5.19, "between fields of ±1 MV/cm": 5.18}, "with_the_ions_clamped": {"e33_C_per_m2": -0.47, "C33_GPa": 431}, "ions'_part_of_e33_C_per_m2": {"linear": 2.02, "between strains of ±0.5%": 2.02}}}}, "changes": {"from": "AlN with In on 16.7% of the cation sites, as a (0001) film at 0% biaxial strain", "the wurtzite phase's static permittivity along c": {"r²SCAN+rVV10": 0.2, "r²SCAN": 0.2, "PBEsol": 0.24, "LDA": 0.22, "methods_agree_on_the_sign": "yes"}, "the wurtzite phase's e33, in C/m²": {"r²SCAN+rVV10": 0.18, "r²SCAN": 0.18, "PBEsol": 0.18, "LDA": 0.19, "methods_agree_on_the_sign": "yes"}, "the wurtzite phase's d33 with its plane clamped, in pm/V": {"r²SCAN+rVV10": 0.81, "r²SCAN": 0.79, "PBEsol": 0.9, "LDA": 0.87, "methods_agree_on_the_sign": "yes"}, "the wurtzite phase's thickness coupling kt², in %": {"r²SCAN+rVV10": 1.8, "r²SCAN": 1.7, "PBEsol": 1.9, "LDA": 2.0, "methods_agree_on_the_sign": "yes"}, "the wurtzite phase's C33, in GPa": {"r²SCAN+rVV10": -25, "r²SCAN": -24, "PBEsol": -24, "LDA": -26, "methods_agree_on_the_sign": "yes"}}, "r²SCAN+rVV10_structure_of_the_wurtzite_phase": {"cell_A": [[9.611, 0.0, 0.0], [0.0, 11.098, 0.0], [0.0, 0.0, 10.141]], "fractional_positions": {"Al": "0.0019 0.0006 0.9994; 0.1641 0.2480 0.9991; 0.9993 0.1629 0.2483; 0.1618 0.4108 0.2466; 0.9955 0.0006 0.4997; 0.1602 0.2500 0.4987; 0.9987 0.1660 0.7491; 0.1594 0.4108 0.7544; 0.0035 0.5021 0.9960; 0.1612 0.7526 0.0015; 0.0022 0.6711 0.2494; 0.1607 0.9210 0.2459; 0.9972 0.5002 0.5050; 0.1569 0.7553 0.5007; 0.9972 0.6674 0.7500; 0.1597 0.9207 0.7543; 0.3297 0.9997 0.9999; 0.4996 0.2499 0.0041; 0.3305 0.1696 0.2454; 0.5025 0.4067 0.2475; 0.5041 0.2462 0.4951; 0.3304 0.1635 0.7531; 0.3297 0.4942 0.0070; 0.4993 0.7513 0.9977; 0.5014 0.9234 0.2522; 0.5074 0.7545 0.5071; 0.5013 0.9201 0.7511; 0.8345 0.2508 0.9950; 0.6691 0.1631 0.2539; 0.6729 0.9989 0.5003; 0.8343 0.2485 0.5044; 0.6685 0.1647 0.7456; 0.8380 0.4172 0.7511; 0.6662 0.5001 0.9970; 0.8402 0.7495 0.9963; 0.8388 0.9184 0.2534; 0.6729 0.4997 0.5073; 0.8359 0.7498 0.5049; 0.6740 0.6711 0.7515; 0.8382 0.9160 0.7463", "In": "0.3305 0.0018 0.4974; 0.5031 0.4083 0.7514; 0.3307 0.6696 0.2451; 0.3308 0.4961 0.4908; 0.3291 0.6721 0.7518; 0.6690 0.0005 0.9985; 0.8382 0.4137 0.2495; 0.6697 0.6707 0.2504", "N": "0.9986 0.0024 0.1881; 0.1616 0.2470 0.1874; 0.9969 0.1648 0.4398; 0.1435 0.4086 0.4328; 0.9991 0.0036 0.6886; 0.1646 0.2469 0.6904; 0.9995 0.1656 0.9380; 0.1649 0.4129 0.9428; 0.0165 0.5109 0.1825; 0.1505 0.7620 0.1859; 0.9979 0.6641 0.4405; 0.1472 0.9131 0.4322; 0.0016 0.5007 0.6943; 0.1462 0.7625 0.6874; 0.0024 0.6654 0.9371; 0.1651 0.9178 0.9429; 0.3315 0.0028 0.1935; 0.5030 0.2420 0.1921; 0.3306 0.1856 0.4321; 0.5215 0.4090 0.4374; 0.3294 0.9978 0.7076; 0.4982 0.2279 0.6812; 0.3330 0.1676 0.9435; 0.4975 0.4159 0.9595; 0.3326 0.4802 0.1963; 0.5017 0.7710 0.1795; 0.3332 0.6873 0.4583; 0.5166 0.9124 0.4385; 0.3159 0.4901 0.6980; 0.5168 0.7593 0.6925; 0.3299 0.6636 0.9656; 0.4844 0.9113 0.9354; 0.6706 0.9995 0.2084; 0.8334 0.2324 0.1826; 0.6713 0.1647 0.4429; 0.8344 0.4150 0.4599; 0.6708 0.9991 0.6928; 0.8340 0.2504 0.6929; 0.6651 0.1835 0.9317; 0.8361 0.4183 0.9422; 0.6531 0.4928 0.1803; 0.8501 0.7598 0.1837; 0.6691 0.6653 0.4601; 0.8351 0.9139 0.4437; 0.6820 0.5078 0.6937; 0.8365 0.7514 0.6922; 0.6685 0.6683 0.9421; 0.8509 0.9097 0.9324"}}, "run_times": ["one phase's search with PET-MAD, and its r²SCAN+rVV10 relaxations in our DFT code (96 atoms): 136 s on 4 vCPUs (AMD EPYC).", "one phase's search with PET-MAD, and its r²SCAN+rVV10 relaxations in our DFT code (96 atoms): 100 s on 8 vCPUs (AMD EPYC).", "one phase's r²SCAN+rVV10 relaxations in our DFT code as a clamped film, with starts and steps from PET-MAD (96 atoms): 136 s on 8 vCPUs (AMD EPYC).", "r²SCAN+rVV10 relaxations and responses to fields and strains, for 1 phase, in our DFT code (96 atoms): 47 s on one H200.", "the phases relaxed again in r²SCAN, in our DFT code, with steps from PET-MAD (96 atoms): 83 s on 8 vCPUs (AMD EPYC).", "r²SCAN relaxations and responses to fields and strains, for 1 phase, in our DFT code (96 atoms): 31 s on one H200.", "the phases relaxed again in PBEsol, in our DFT code, with steps from PET-MAD (96 atoms): 59 s on 8 vCPUs (AMD EPYC).", "PBEsol relaxations and responses to fields and strains, for 1 phase, in our DFT code (96 atoms): 30 s on one H200.", "the phases relaxed again in LDA, in our DFT code, with steps from PET-MAD (96 atoms): 74 s on 8 vCPUs (AMD EPYC).", "LDA relaxations and responses to fields and strains, for 1 phase, in our DFT code (96 atoms): 26 s on one H200.", "HSE06 single points in our DFT code, with a search for lower electronic states (96 atoms): 9 s on one H200."]}